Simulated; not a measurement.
{"material": "amorphous Sb₃₄As₁₃Se₅₃", "nominal_atomic_percent": {"As": 13.0, "Sb": 34.0, "Se": 53.0}, "how_its_cells_were_made": "A learned potential (a NEP) cooled 6 melts of about 100 atoms (starting temperature 1200 K) at 0.7 K/ps, under 0.3 GPa, and another, PET-MAD, annealed them. VASP, in r²SCAN+rVV10 without spin, then relaxed each glass's atoms and volume at 0 K. The melts were cooled under a load, which was chosen to bring six trial glasses near their measured densities. So fast a quench leaves more disorder than a real glass has, and the composition may really crystallise or unmix.", "cell": "Number 3 of 6. One cell's values scatter about the glass's.", "atoms_in_the_cell": {"As": 13, "Sb": 33, "Se": 52}, "structure": {"method": "A learned potential's quench, last relaxed in r²SCAN+rVV10 by our DFT code.", "cubic_cell_side_angstrom": 14.336, "positions_angstrom": {"As": [[2.11, 0.58, 3.65], [13.9, 12.54, 9.46], [0.18, 10.33, 10.4], [12.39, 11.05, 3.02], [11.43, 7.4, 13.26], [2.58, 4.27, 7.19], [13.42, 3.4, 8.05], [10.64, 10.74, 4.9], [8.57, 1.06, 5.53], [0.82, 2.74, 6.36], [0.98, 6.51, 13.16], [11.92, 5.13, 14.12], [11.56, 8.43, 1.18]], "Sb": [[5.76, 5.75, 1.85], [2.03, 0.8, 7.84], [3.52, 7.2, 5.27], [11.3, 6.0, 2.28], [8.15, 9.11, 0.7], [11.21, 0.41, 5.99], [14.31, 8.05, 1.61], [8.2, 12.86, 1.42], [9.49, 2.04, 9.76], [11.78, 4.68, 6.37], [6.5, 13.99, 11.37], [6.53, 5.61, 10.7], [3.65, 0.7, 1.51], [2.63, 3.6, 10.67], [2.92, 13.99, 11.73], [4.96, 12.53, 4.75], [7.72, 12.09, 7.5], [6.51, 2.23, 0.25], [9.58, 4.21, 13.08], [3.55, 9.58, 12.52], [1.54, 12.34, 3.0], [8.74, 3.78, 3.11], [7.25, 3.77, 6.79], [14.32, 6.66, 8.94], [4.07, 9.37, 2.3], [5.88, 8.67, 7.71], [8.41, 9.12, 10.52], [0.68, 2.1, 13.78], [11.05, 11.31, 13.34], [12.75, 8.38, 6.34], [0.16, 3.1, 2.88], [13.43, 13.69, 11.87], [11.24, 12.07, 9.18]], "Se": [[11.21, 3.08, 11.39], [2.6, 7.26, 2.83], [9.05, 13.56, 4.09], [1.65, 13.97, 0.27], [12.94, 2.07, 1.12], [3.77, 4.59, 5.11], [8.07, 12.24, 10.07], [7.27, 2.92, 10.84], [4.86, 12.82, 13.07], [4.62, 14.05, 9.67], [2.06, 9.88, 0.31], [3.69, 2.12, 12.53], [2.74, 11.24, 5.09], [3.89, 0.56, 5.24], [6.99, 0.26, 7.18], [0.38, 4.49, 11.97], [13.51, 13.01, 3.89], [2.63, 7.27, 11.59], [5.89, 5.53, 8.16], [8.33, 5.91, 1.57], [12.29, 11.01, 6.69], [14.16, 9.5, 3.78], [7.99, 5.45, 5.02], [0.64, 9.16, 8.26], [8.95, 6.53, 10.86], [8.47, 8.93, 7.88], [5.55, 8.09, 0.4], [10.78, 12.92, 1.09], [13.54, 7.88, 12.2], [9.13, 2.16, 0.35], [5.29, 11.25, 7.7], [0.2, 6.02, 6.4], [7.95, 10.59, 2.8], [3.99, 2.48, 8.17], [5.61, 8.42, 10.31], [10.53, 8.33, 4.81], [11.77, 6.88, 8.45], [12.26, 1.29, 8.33], [0.93, 1.73, 10.11], [13.7, 11.63, 13.39], [7.9, 11.12, 13.46], [4.84, 12.73, 2.12], [13.8, 5.75, 3.14], [6.28, 2.82, 2.82], [11.71, 2.5, 4.61], [2.46, 11.06, 10.64], [5.7, 8.16, 4.31], [11.19, 9.8, 10.36], [10.79, 13.43, 11.75], [5.65, 4.58, 13.84], [2.06, 3.57, 1.1], [9.54, 4.09, 8.07]]}}, "density": {"method": "The volume that VASP's r²SCAN+rVV10 gave after the learned potential's quench.", "known_error": "It was about 4% under the measured density in 32 chalcogenide glasses and films.", "g_per_cm3": 5.13}, "thermal_conductivity": {"method": "Calculated by the harmonic theory of Allen and Feldman, in r²SCAN+rVV10 without spin, by our plane-wave PAW DFT code. That relaxed the cell's atoms again at its volume, to 0.003 eV/Å, and found its force constants by perturbation theory, at 300 eV and Γ. They were interpolated to 4×4×4 wavevectors, with the long-ranged forces of the Born charges. A mode's diffusivity sums its couplings to the others by the heat flux, and we gave that sum's delta function a Gaussian's standard deviation of 0.36 meV, which is four spacings of the lower half of the modes. The modes have Bose–Einstein statistics, and the structure is frozen at every temperature. Anharmonicity, the long free paths of sound waves, any electrons' heat and a film's interfaces are left out.", "known_error": "It usually reads low, and it failed its check on changes. For about 35 chalcogenide glasses and films at room temperature, it gave a median of about 0.75 of the measured value, and 0.6 to 1.15 for eight in ten. Most bulk selenides read about 0.7, as did Ge₂Sb₂Te₅, the best-measured film, while one laboratory's films and two Te-rich glasses mostly read high. It followed the changes among bulk Ge–Ga–Se glasses, but among like tellurides it did worse than assuming none. Other temperatures are unchecked, and many such glasses soften or crystallise below 600 K.", "at_300_k_w_per_m_k": 0.169, "along_x_y_and_z_at_300_k_w_per_m_k": [0.153, 0.17, 0.185], "by_temperature_w_per_m_k": {"100 K": 0.151, "150 K": 0.162, "200 K": 0.166, "250 K": 0.168, "300 K": 0.169, "400 K": 0.17, "500 K": 0.171, "600 K": 0.171}}, "dielectric_response": {"method": "Perturbation theory in r²SCAN+rVV10 by our DFT code, on one shifted k-point, with the ions' part from the harmonic modes at Γ. One soft mode can dominate that part in a cell.", "known_error": "These weren't checked against measurements, and defect levels in a quenched cell's gap can inflate them. In 99 chalcogenide cells the electronic constant was a median 6% above that of a method in VASP, and the static one 9%. In this cell, the program warned that the k-points may be too few for this response.", "electronic_dielectric_constant": 11.2, "static_dielectric_constant": 29.0, "mean_born_charges_e": {"As": 0.55, "Sb": 3.09, "Se": -2.1}}, "run_times": ["r²SCAN+rVV10 relaxation, perturbation theory with a field and Allen–Feldman sums in our DFT code (98 atoms): 1,034 s on 16 vCPUs (AMD EPYC)."]}